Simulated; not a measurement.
{"formula": "LaIr2Zn2", "space_group": "P4/mmm", "property": "Bader charges", "method": {"name": "r²SCAN, with Bader's analysis of the density", "program": "our DFT code", "known_error": "In our tests on over 100 crystals, our DFT code's and VASP's mean charges of an element differed by 0.01 e in the median, and by about 0.3 e at most, in perchlorates, where our DFT code's match a calculation with all the electrons."}, "notes": ["A Bader charge is not an oxidation state: in a salt it's usually smaller, and in an alloy it also counts how the atoms share the space.", "Our own script averages the atoms' charges, and gives any maximum of the density on a bond between two like atoms of a non-metal or metalloid to those atoms.", "Electrons between the atoms, as in an electride, count as an atom's unless the density has a maximum there.", "The values leave out spin–orbit coupling."], "values": {"mean_charges_e": {"La": 1.65, "Ir": -1.13, "Zn": 0.3}, "mean_basin_volumes_Å3": {"La": 20.3, "Ir": 22.9, "Zn": 14.2}}, "structure": {"cell": {"a": 4.098, "c": 5.63}, "sites": [["La", "1a", 0, 0, 0], ["Ir", "2h", 0.5, 0.5, 0.2246], ["Zn", "2e", 0, 0.5, 0.5]], "relaxed_in": "r²SCAN", "starting_structure": "a calculated one from the Alexandria database"}, "ground_state": {"method": "r²SCAN", "program": "our DFT code", "energy_above_hull_meV_per_atom": 40, "magnetic_order": "none"}, "run_times": {"this_property": ["Our DFT code, r²SCAN single point with Bader charges (5 atoms, 864 k-points): 16 s on 4 vCPUs (AMD EPYC)."]}}